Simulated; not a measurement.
{"formula": "Ba2SrGa2As4", "space_group": "C2/m", "property": "orbital make-up of the electronic states", "method": {"name": "r²SCAN+rVV10, with Löwdin's projections of the states", "program": "our DFT code", "known_error": "In our tests on 61 crystals, our DFT code and VASP agreed within 0.05 eV on a centre and 1 point on a share nine times in ten, but another choice of orbitals often changes a share by 10 to 60% of itself, and typically moves a centre by 0.1 eV, or by 0.3 for an early metal's d and 0.7 for a metal's p."}, "notes": ["Our DFT code projects the states on free atoms' orbitals, made orthogonal by Löwdin's method, and our own script averages over energy, so counts and shares are approximate.", "A shell's centre is the mean energy of the middle 80% of its filled states, over all its element's atoms, and its marks are the means around their 10% and 90% points. Its count includes its share of the bonds, so a formally empty shell has one too.", "Energies are from the valence-band top, and states are counted down to −17 eV. A shell may have gaps between its marks, so its centre is a mean and needn't be a level. Weight in a distant band can pull a mark far out, and the centre too.", "The shares of the highest filled and the lowest empty state are means over any states that are degenerate with them. Those within 0.3 eV can differ, since a flatter band nearby can outweigh that state.", "The rest of the states lies in shells that aren't named, such as most elements' outer s, or in no orbital, as between the atoms. Most metals' empty p shells aren't projected on, so their neighbours' counts and shares take in part of that weight.", "The empty d shells of Ba and Sr are projected on for the shares, and not for the counts.", "The d shells of Ba and Sr are wide enough to take in part of the neighbours' states, so their weight in the filled states can be too high.", "These states are calculated without spin–orbit coupling, which would split Ba 5p."], "caution": "The crystal's structure or ground state is in some doubt; see the notes after the results.", "structure": {"cell": {"a": 16.206, "b": 4.212, "c": 7.814, "beta": 110.04}, "sites": [["Ba", "4i", 0.1275, 0, 0.5511], ["Sr", "2a", 0, 0, 0], ["Ga", "4i", 0.3325, 0, 0.0261], ["As", "4i", 0.2122, 0, 0.1787], ["As", "4i", 0.4736, 0, 0.2663]], "relaxed_in": "r²SCAN+rVV10", "starting_structure": "a calculated one from the Alexandria database"}, "values": {"filled_shells": {"Ba 5p": {"electrons_per_atom": 6.0, "centre_eV": -13.75, "lower_mark_eV": -14.1, "upper_mark_eV": -13.0}, "Ga 4s": {"electrons_per_atom": 1.1, "centre_eV": -7.07, "lower_mark_eV": -11.7, "upper_mark_eV": -4.6}, "Ga 4p": {"electrons_per_atom": 1.9, "centre_eV": null, "lower_mark_eV": null, "upper_mark_eV": -1.8}, "As 4s": {"electrons_per_atom": 1.7, "centre_eV": -10.22, "lower_mark_eV": -12.1, "upper_mark_eV": -6.2}, "As 4p": {"electrons_per_atom": 4.3, "centre_eV": -2.18, "lower_mark_eV": -5.1, "upper_mark_eV": -0.7}}, "shares_within_0.3_eV_of_the_valence_band_top_percent": {"As 4p": 77, "Ba 5d": 12, "Ga 4s": 2, "Ga 4p": 2, "Sr 4d": 2, "As 4s": 1, "the rest": 4}, "shares_within_0.3_eV_of_the_conduction_band_bottom_percent": {"Ga 4s": 29, "Ga 4p": 22, "As 4p": 22, "Ba 5d": 12, "As 4s": 4, "Sr 4d": 3, "the rest": 7}, "shares_of_the_highest_filled_state_percent": {"As 4p": 81, "Ba 5d": 10, "Ga 4p": 3, "Ga 4s": 2, "As 4s": 1, "the rest": 3}, "shares_of_the_lowest_empty_state_percent": {"Ga 4s": 26, "Ga 4p": 25, "Ba 5d": 16, "As 4p": 14, "Sr 4d": 8, "As 4s": 5, "the rest": 5}}, "ground_state": {"method": "r²SCAN+rVV10", "program": "our DFT code", "energy_above_hull_meV_per_atom": 20, "magnetic_order": "none"}, "notes_on_the_results": {"notes": ["Part of Ga 4p lies far down, among the s bands, which pull its lower mark down to −11.3 eV, and can pull its centre too, which comes out at −4.99 eV, so neither is given as a value.", "The highest energy at which Ba 5p holds most of the states is −13.45 eV, and the next band begins 1.10 eV above that.", "The remaining notes are on the crystal's structure and ground state.", "In r²SCAN+rVV10, a gap as narrow as this crystal's is often half the real one, or less."]}, "run_times": {"this_property": ["Our DFT code, r²SCAN+rVV10 single point with density of states, 2 runs (9 atoms, 196 k-points, 1,568-point k-mesh for the density of states): 46 to 51 s each on 16 vCPUs (AMD EPYC).", "Of these, the runs added for the analysis of the shells (methods run: r²SCAN+rVV10) used 12 vCPU-minutes.", "Of these, the runs added for the analysis of the band edges (methods run: r²SCAN+rVV10) used 14 vCPU-minutes.", "A calculation may also rest on runs that weren't added for it."]}}